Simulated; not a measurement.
{"formula": "La2O2Se", "space_group": "P6_3/mmc", "property": "electric field gradients and quadrupole couplings", "method": {"name": "r²SCAN", "program": "dft", "known_error": "In our tests on 74 crystals, 83 quadrupole couplings of various elements lay typically 10% from the measured ones, and within 25% four times in five, though small ones can be far off."}, "notes": ["The gradients are for atoms at rest. Vzz is the tensor's principal value of largest size. A coupling is the size of eQVzz/h, for the isotope's tabulated quadrupole moment Q (Stone, IAEA, INDC(NDS)-0833, 2021).", "The remaining notes are on the crystal's structure and ground state.", "The gap in r²SCAN is typically 20 to 30% too narrow, by our tests."], "structure": {"cell": {"a": 4.08, "c": 14.51}, "sites": [["La", "4f", "1/3", "2/3", 0.1049], ["O", "4f", "1/3", "2/3", 0.5616], ["Se", "2b", 0, 0, 0.25]], "relaxed_in": "r²SCAN", "starting_structure": "a calculated one from the Alexandria database"}, "values": {"sites": {"La": {"Vzz_1e21_V_per_m2": -2.06, "asymmetry": 0.0, "Vzz_axis": "along c (towards a neighbouring O)", "isotope": "139La", "quadrupole_coupling_size_MHz": 10.3, "highest_NQR_line_MHz": 2.2}, "O": {"Vzz_1e21_V_per_m2": -1.24, "asymmetry": 0.0, "isotope": "17O", "quadrupole_coupling_size_MHz": 0.765, "highest_NQR_line_MHz": 0.23}, "Se": {"Vzz_1e21_V_per_m2": 5.0, "asymmetry": 0.0}}}, "ground_state": {"method": "r²SCAN", "program": "dft", "energy_above_hull_meV_per_atom": 18, "magnetic_order": "none"}, "notes_on_the_results": {"notes": ["The remaining notes are on the crystal's structure and ground state.", "The crystal lies 18 meV per atom above another structure of this formula, a measured one (COD 2310832) in space group P-3m1."]}, "run_times": {"this_property": ["r²SCAN single point with electric field gradients (10 atoms, 243 k-points): 11 s on 4 vCPUs (Intel Xeon)."]}}